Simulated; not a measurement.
{"formula": "La2O2(CO3)", "space_group": "C2/c", "property": "phonon spectrum", "method": {"name": "harmonic phonons by finite displacements in r²SCAN", "program": "The DFT code for the forces and phonopy 4.13 for the interpolation, with our own scripts for the force constants and sums", "known_error": "In our tests of r²SCAN on insulators without moments, the highest optical frequency at Γ, without any longitudinal shift, was typically 1.3% from the measured one (91 crystals) and the entropy at 298 K 1.2% (62), with nine in ten within about 6 and 4%, but one soft polar mode was 30% too low."}, "notes": ["The force constants are from frozen waves at 6 distinct wavevectors, on a superlattice that is at least 14 Å across.", "The LO–TO splitting is from Born charges and ε∞ found by perturbation theory with r²SCAN.", "The sums over the modes are given whether or not the crystal survives to each temperature, and leave out anharmonicity and thermal expansion.", "An instability between the calculated wavevectors could be missed, as could a weak one to a uniform strain.", "The Debye temperature is that of a Debye spectrum with the same mean frequency, and can lie far from the usual one, which rests on the sound waves.", "The dispersion's lines are in the reciprocal axes of the conventional cell, and run from Γ up to the wave that doubles the primitive cell. A point with * is interpolated, which is least sure for the lowest branches, and can make a real mode imaginary. At ζ = 0 the longitudinal modes have their shift for that direction. Only the lowest and the highest modes are listed, and … stands for the rest.", "Wavevectors q are in the reciprocal axes of the conventional cell.", "The remaining notes are on the crystal's structure and ground state.", "The gap in r²SCAN is typically 20 to 30% too narrow, by our tests."], "structure": {"cell": {"a": 12.234, "b": 7.064, "c": 16.494, "beta": 104.3}, "sites": [["La", "8f", 0.0518, 0.0871, 0.4051], ["La", "8f", 0.1136, 0.4185, 0.5969], ["La", "8f", 0.2164, 0.419, 0.9055], ["C", "4e", 0, 0.804, 0.25], ["C", "8f", 0.1931, 0.223, 0.2498], ["O", "4e", 0, 0.9851, 0.25], ["O", "8f", 0.0235, 0.2838, 0.8205], ["O", "8f", 0.0667, 0.4157, 0.4475], ["O", "8f", 0.103, 0.0815, 0.559], ["O", "8f", 0.1248, 0.2682, 0.1799], ["O", "8f", 0.1743, 0.2658, 0.321], ["O", "8f", 0.2168, 0.3677, 0.7514], ["O", "8f", 0.2296, 0.0844, 0.9408]], "relaxed_in": "r²SCAN", "starting_structure": "a calculated one from the Materials Project"}, "values": {"has_imaginary_modes": false, "highest_frequency_cm-1": 1568, "optical_frequencies_at_gamma_cm-1": [51, 51, 72, 72, 82, 82, 91, 92, 103, 104, 105, 106, 110, 110, 112, 113, 123, 123, 124, 124, 126, 130, 130, 133, 137, 137, 144, 144, 148, 151, 151, 152, 154, 155, 155, 156, 158, 160, 162, 163, 163, 174, 180, 180, 181, 181, 182, 183, 188, 197, 203, 232, 233, 233, 234, 237, 237, 243, 245, 245, 247, 254, 256, 256, 259, 262, 266, 267, 273, 274, 280, 281, 293, 294, 297, 302, 303, 306, 309, 312, 316, 316, 317, 320, 336, 345, 345, 349, 349, 369, 369, 370, 370, 383, 392, 419, 457, 457, 458, 459, 459, 464, 464, 465, 521, 658, 658, 658, 658, 673, 673, 742, 743, 743, 744, 744, 745, 846, 846, 846, 846, 851, 851, 1098, 1098, 1098, 1098, 1099, 1099, 1430, 1430, 1431, 1431, 1438, 1438, 1471, 1471, 1473, 1473, 1477, 1568], "frequencies_at_zone_boundary_cm-1": {"q = (0, 0, 1/2)": [33, 33, 33, 33, 69, 69, 73, 73, 88, 88, 89, 89, 102, 102, 104, 104, 110, 110, 113, 113, 123, 123, 126, 126, 128, 128, 140, 140, 144, 144, 149, 149, 152, 152, 152, 152, 156, 156, 158, 158, 164, 164, 164, 164, 180, 180, 181, 181, 183, 183, 184, 184, 199, 199, 232, 232, 234, 234, 238, 238, 242, 242, 247, 247, 251, 251, 260, 260, 270, 270, 276, 276, 277, 277, 291, 291, 300, 300, 307, 307, 309, 309, 313, 313, 318, 318, 337, 337, 347, 347, 348, 348, 369, 369, 370, 370, 388, 388, 457, 457, 458, 458, 459, 459, 464, 464, 522, 522, 658, 658, 658, 658, 673, 673, 743, 743, 744, 744, 745, 745, 846, 846, 846, 846, 851, 851, 1098, 1098, 1098, 1098, 1099, 1099, 1430, 1430, 1431, 1431, 1438, 1438, 1471, 1471, 1473, 1473, 1568, 1568], "q = (1/2, 1/2, 0)": [69, 71, 73, 76, 77, 82, 85, 88, 90, 90, 93, 93, 101, 102, 104, 106, 108, 109, 111, 114, 114, 116, 118, 121, 122, 122, 126, 128, 130, 130, 142, 144, 146, 148, 148, 150, 151, 154, 156, 159, 160, 161, 164, 164, 171, 172, 175, 177, 181, 183, 185, 191, 203, 204, 231, 233, 236, 240, 242, 245, 250, 252, 253, 254, 257, 258, 260, 262, 268, 268, 270, 274, 277, 278, 282, 282, 290, 296, 299, 299, 304, 310, 317, 320, 325, 331, 335, 342, 343, 345, 345, 347, 348, 350, 356, 362, 441, 445, 448, 452, 459, 461, 465, 475, 478, 480, 481, 482, 659, 659, 664, 664, 665, 665, 742, 743, 744, 744, 744, 745, 845, 845, 850, 850, 851, 852, 1098, 1098, 1098, 1098, 1098, 1099, 1433, 1433, 1442, 1444, 1444, 1448, 1457, 1462, 1462, 1466, 1494, 1503], "q = (1/2, 1/2, 1/2)": [69, 72, 73, 77, 79, 81, 85, 87, 87, 89, 91, 95, 102, 102, 104, 107, 108, 110, 112, 112, 113, 116, 118, 119, 119, 123, 126, 129, 134, 134, 142, 143, 145, 147, 149, 150, 151, 151, 155, 159, 159, 162, 166, 166, 168, 172, 176, 179, 183, 186, 187, 190, 190, 212, 231, 235, 238, 240, 241, 242, 245, 251, 254, 254, 259, 261, 261, 263, 269, 270, 270, 270, 277, 278, 281, 284, 289, 294, 298, 303, 305, 312, 313, 318, 324, 333, 335, 343, 344, 345, 345, 347, 349, 349, 356, 362, 441, 447, 448, 450, 458, 462, 467, 474, 476, 480, 482, 482, 659, 659, 664, 664, 665, 665, 743, 743, 744, 744, 745, 745, 845, 845, 850, 850, 851, 851, 1098, 1098, 1098, 1098, 1098, 1098, 1433, 1434, 1443, 1444, 1445, 1447, 1459, 1460, 1462, 1464, 1497, 1500], "q = (1, 0, 1/2)": [69, 69, 77, 77, 78, 78, 86, 86, 87, 87, 98, 98, 101, 101, 103, 103, 109, 109, 112, 112, 116, 116, 119, 119, 122, 122, 126, 126, 131, 131, 145, 145, 148, 148, 150, 150, 151, 151, 154, 154, 160, 160, 165, 165, 172, 172, 176, 176, 183, 183, 187, 187, 204, 204, 232, 232, 239, 239, 243, 243, 248, 248, 255, 255, 257, 257, 264, 264, 269, 269, 271, 271, 274, 274, 284, 284, 291, 291, 300, 300, 308, 308, 318, 318, 324, 324, 343, 343, 345, 345, 346, 346, 350, 350, 355, 355, 445, 445, 447, 447, 462, 462, 469, 469, 478, 478, 484, 484, 659, 659, 664, 664, 665, 665, 743, 743, 744, 744, 745, 745, 845, 845, 850, 850, 851, 851, 1098, 1098, 1098, 1098, 1098, 1098, 1432, 1432, 1442, 1442, 1446, 1446, 1462, 1462, 1465, 1465, 1497, 1497], "q = (1, 0, 0)": [70, 71, 74, 74, 80, 83, 84, 84, 84, 90, 95, 100, 100, 100, 103, 105, 109, 110, 112, 113, 114, 115, 116, 118, 118, 125, 127, 129, 133, 134, 140, 145, 146, 146, 150, 150, 152, 152, 155, 158, 159, 163, 164, 165, 169, 171, 178, 179, 184, 186, 186, 188, 190, 213, 232, 235, 238, 239, 241, 243, 244, 253, 254, 256, 256, 261, 262, 264, 268, 268, 269, 275, 277, 277, 281, 284, 287, 295, 296, 303, 308, 312, 316, 318, 319, 328, 342, 344, 344, 345, 346, 349, 349, 350, 354, 356, 444, 446, 447, 447, 460, 463, 466, 471, 475, 481, 483, 485, 659, 659, 664, 664, 665, 665, 742, 743, 744, 744, 744, 745, 845, 845, 850, 850, 851, 851, 1098, 1098, 1098, 1098, 1098, 1099, 1432, 1433, 1442, 1442, 1444, 1449, 1457, 1464, 1464, 1465, 1494, 1500]}, "dispersion_cm-1": {"(ζ, 0, 0)": {"ζ = 0": [0, 0, 0, 51, 51, 73, 73, 82, 82, 91, 92, 103, 104, 105, 106, 110, 110, 112, "…", 1471, 1473, 1473, 1474, 1505, 1568], "ζ = 1/2*": [38, 43, 58, 66, 73, 75, 76, 87, 88, 94, 99, 99, 100, 103, 106, "…", 1469, 1470, 1484, 1502, 1516], "ζ = 1": [70, 71, 74, 74, 79, 83, 84, 84, 84, 90, 95, 100, 100, 100, 103, "…", 1464, 1464, 1465, 1494, 1500]}, "(0, ζ, 0)": {"ζ = 0": [0, 0, 0, 51, 51, 73, 73, 82, 82, 91, 92, 103, 103, 105, 106, 110, 110, 112, "…", 1471, 1473, 1477, 1501, 1568], "ζ = 1/2*": [56, 68, 69, 75, 77, 86, 88, 88, 90, 93, 95, 96, 97, 98, 100, "…", 1458, 1459, 1473, 1495, 1503], "ζ = 1": [70, 71, 74, 74, 79, 83, 84, 84, 84, 90, 95, 100, 100, 100, 103, "…", 1464, 1464, 1465, 1494, 1500]}, "(0, 0, ζ)": {"ζ = 0": [0, 0, 0, 51, 51, 73, 73, 82, 82, 91, 92, 103, 104, 105, 106, 110, 110, 112, "…", 1471, 1471, 1473, 1473, 1568, 1568], "ζ = 1/4*": [17, 17, 35, 45, 46, 73, 73, 84, 84, 91, 91, 101, 102, 103, 104, 106, 110, "…", 1438, 1471, 1471, 1473, 1473, 1568, 1568], "ζ = 1/2": [33, 33, 33, 33, 69, 69, 73, 73, 88, 88, 89, 89, 102, 102, 104, 104, 110, 110, 113, 113, 123, 123, 126, 126, 128, 128, 140, 140, 144, 144, "…", 1431, 1431, 1438, 1438, 1471, 1471, 1473, 1473, 1568, 1568]}}, "density_of_states": {"bin_width_cm-1": 100, "percent_of_modes": [9, 28, 18, 12, 8, 0, 4, 4, 4, 0, 4, 0, 0, 0, 7, 1]}, "mean_frequency_cm-1": 434, "mean_frequency_by_element_cm-1": {"La": 141, "C": 1007, "O": 436}, "debye_temperature_of_the_mean_frequency_K": 832, "widest_gap_cm-1": 330, "branch_groups": [{"branches": 54, "range_cm-1": [0, 213], "kinetic_energy_percent": {"La": 63, "O": 34}}, {"branches": 54, "range_cm-1": [228, 522], "kinetic_energy_percent": {"O": 93}}, {"branches": 6, "range_cm-1": [658, 673], "kinetic_energy_percent": {"O": 91}}, {"branches": 6, "range_cm-1": [742, 746], "kinetic_energy_percent": {"O": 93}}, {"branches": 6, "range_cm-1": [845, 852], "kinetic_energy_percent": {"C": 78, "O": 22}}, {"branches": 6, "range_cm-1": [1097, 1100], "kinetic_energy_percent": {"O": 100}}, {"branches": 12, "range_cm-1": [1430, 1568], "kinetic_energy_percent": {"C": 73, "O": 27}}], "zero_point_energy_meV_per_atom": 80.7, "vibrational_free_energy_meV_per_atom": {"50 K": 80, "100 K": 79, "200 K": 68, "298 K": 50, "600 K": -40, "1000 K": -211}, "vibrational_entropy_J_per_K_mol_atoms": {"50 K": 1.6, "100 K": 6.0, "200 K": 14.4, "298 K": 21.0, "600 K": 35.1, "1000 K": 46.8}, "isochoric_heat_capacity_J_per_K_mol_atoms": {"50 K": 3.7, "100 K": 9.2, "200 K": 15.1, "298 K": 18.0, "600 K": 21.9, "1000 K": 23.6}, "isochoric_specific_heat_at_298_K_J_per_g_K": 0.389, "mean_on_site_force_constant_N_per_m": {"La": 199, "C": 889, "O": 280}, "rms_displacement_along_one_axis_at_298_K_Å": {"La": 0.07, "C": 0.084, "O": 0.104}, "rms_displacement_along_one_axis_at_0_K_Å": {"La": 0.032, "C": 0.052, "O": 0.063}, "rms_displacement_by_axis_at_298_K_Å": {"La": {"a": 0.072, "b": 0.072, "c": 0.066}, "C": {"a": 0.09, "b": 0.09, "c": 0.07}, "O": {"a": 0.111, "b": 0.113, "c": 0.088}}}, "ground_state": {"method": "r²SCAN", "program": "dft", "energy_above_hull_meV_per_atom": 0, "magnetic_order": "none"}, "notes_on_the_results": {"notes": ["The optical frequencies at Γ are without the shift of the longitudinal modes, which takes none above the highest.", "The zone's boundary is listed only where a wave doubles the cell. The softest mode there has 80% of its kinetic energy on La and 18% on O."]}, "run_times": {"this_property": ["r²SCAN single point, 328 runs: from 15 s (48 atoms, 24 k-points) to 74 s (96 atoms, 12 k-points) on 16 vCPUs (AMD EPYC), summing to 3.8 h.", "r²SCAN DFPT permittivity and Born charges with their ground state (48 atoms, 15 k-points, further k-points of its own for the field's response): 23 s on 16 vCPUs (AMD EPYC).", "phonopy, phonon spectrum and thermal properties from given force constants (48 atoms): 15 s on 4 vCPUs (AMD EPYC).", "phonopy, phonon density of states from given force constants (48 atoms): 6 s on 4 vCPUs (AMD EPYC).", "phonopy, phonon dispersion from given force constants (48 atoms): 3 s on 4 vCPUs (AMD EPYC).", "Together these used 62 vCPU-hours."]}}